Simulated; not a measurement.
{"formula": "RbNa2ScCl6", "space_group": "C2", "property": "band gap", "method": {"name": "HSE06, without phonons or spin–orbit coupling, but for the values that name the coupling", "program": "dft"}, "notes": ["Coordinates of k are in the reciprocal axes of the conventional cell."], "values": {"band_gap_eV": 5.85, "gap_type": "direct", "valence_top_at": "zone-boundary point k = (0, 1, 0)", "conduction_bottom_at": "zone-boundary point k = (0, 1, 0)", "least_direct_gap_eV": 5.85, "band_gap_with_spin_orbit_eV": 5.83}, "structure": {"cell": {"a": 6.759, "b": 11.642, "c": 8.008, "beta": 107.47}, "sites": [["Rb", "2a", 0, 0, 0], ["Na", "2b", 0, 0.1544, 0.5], ["Na", "2b", 0, 0.4858, 0.5], ["Sc", "2b", 0, 0.8192, 0.5], ["Cl", "4c", 0.2185, 0.9712, 0.6883], ["Cl", "4c", 0.2194, 0.6673, 0.6881], ["Cl", "4c", 0.2349, 0.8197, 0.311]], "relaxed_in": "r²SCAN+rVV10", "starting_structure": "a calculated one, made by putting other elements into a structure from the Materials Project or the Crystallography Open Database and relaxing it with the learned potential PET-OMat"}, "ground_state": {"method": "r²SCAN+rVV10", "program": "dft", "energy_above_hull_meV_per_atom": 27, "band_gap_eV": 4.68, "magnetic_order": "none"}, "notes_on_the_results": {"notes": ["The valence bands are as high at Γ, to within 0.01 eV.", "The gap with spin–orbit coupling is HSE06's, less the 0.02 eV that the coupling takes from the gap in r²SCAN on this structure."], "on_the_method": {"known_error": "In our tests on ten ionic halides to which it gave 4 to 6 eV, HSE06 was 1.1 to 2.6 eV narrower than the measured band gap."}}, "run_times": {"this_property": ["HSE06 single point with band energies (10 atoms, 3×3×3 k-mesh, bands at 6 k-points): 18 s on 16 vCPUs (Intel Xeon).", "r²SCAN single point, 2 runs (10 atoms): 12 s (32 k-points) and 29 s (180 k-points) on 4 vCPUs (Intel Xeon).", "r²SCAN single point with band energies (10 atoms, 32 k-points, bands at 76 k-points): 11 s on 16 vCPUs (Intel Xeon).", "r²SCAN single point with band energies (10 atoms, 32 k-points, bands at 40 k-points): 24 s on 4 vCPUs (Intel Xeon).", "r²SCAN+SOC single point with band energies (10 atoms, 32 k-points, with a search for the band edges over many further k-points): 23 s on 16 vCPUs (AMD EPYC).", "Together these used 18 vCPU-minutes.", "Of these, the runs added for a study of the band edges with spin–orbit coupling (methods run: r²SCAN, r²SCAN+SOC) used 13 vCPU-minutes.", "A calculation may also rest on runs that weren't added for it."]}}